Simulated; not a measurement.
{"formula": "KAl2(PO4)2F·4H2O", "space_group": "Pba2", "property": "phonon spectrum", "method": {"name": "harmonic phonons by finite displacements in r²SCAN+rVV10", "program": "The DFT code for the forces and phonopy 4.13 for the interpolation, with our own scripts for the force constants and sums", "known_error": "In our tests of r²SCAN on insulators without moments, the highest optical frequency at Γ, without any longitudinal shift, was typically 1.3% from the measured one (91 crystals) and the entropy at 298 K 1.2% (62), with nine in ten within about 6 and 4%, but one soft polar mode was 30% too low."}, "notes": ["The force constants are from frozen waves at 8 distinct wavevectors, on a superlattice that is at least 10 Å across.", "The LO–TO splitting is from Born charges and ε∞ found by perturbation theory with r²SCAN.", "The sums over the modes are given whether or not the crystal survives to each temperature, and leave out anharmonicity and thermal expansion.", "An instability between the calculated wavevectors could be missed, as could a weak one to a uniform strain.", "The Debye temperature is that of a Debye spectrum with the same mean frequency, and can lie far from the usual one, which rests on the sound waves.", "The dispersion's lines are in the reciprocal axes of the conventional cell, and run from Γ up to the wave that doubles the primitive cell. A point with * is interpolated, which is least sure for the lowest branches, and can make a real mode imaginary. At ζ = 0 the longitudinal modes have their shift for that direction. Only the lowest and the highest modes are listed, and … stands for the rest.", "Wavevectors q are in the reciprocal axes of the conventional cell.", "The remaining notes are on the crystal's structure and ground state.", "The gap in r²SCAN+rVV10 is typically 20 to 30% too narrow, by our tests."], "caution": "Some of these results are doubtful; see the notes after them.", "values": {"has_imaginary_modes": false, "highest_frequency_cm-1": 3452, "optical_frequencies_at_gamma_cm-1": [80, 87, 88, 99, 99, 109, 118, 119, 124, 126, 134, 143, 148, 169, 171, 172, 176, 180, 181, 183, 187, 195, 214, 223, 224, 229, 234, 234, 242, 244, 248, 249, 250, 254, 267, 280, 285, 286, 291, 294, 298, 300, 309, 314, 315, 325, 334, 342, 346, 355, 362, 364, 367, 379, 381, 386, 393, 396, 398, 409, 413, 439, 446, 449, 451, 457, 459, 459, 472, 477, 486, 506, 513, 517, 518, 538, 540, 553, 562, 563, 567, 579, 595, 601, 612, 637, 640, 651, 660, 661, 663, 666, 678, 682, 684, 684, 767, 768, 817, 852, 870, 874, 906, 915, 936, 944, 947, 950, 965, 1004, 1006, 1006, 1014, 1044, 1050, 1056, 1058, 1072, 1078, 1083, 1084, 1087, 1094, 1099, 1100, 1111, 1156, 1157, 1180, 1583, 1591, 1601, 1602, 1640, 1640, 1646, 1659, 3234, 3235, 3252, 3260, 3278, 3286, 3287, 3309, 3330, 3330, 3331, 3337, 3399, 3405, 3440, 3452], "frequencies_at_zone_boundary_cm-1": {"q = (0, 1/2, 0)": [61, 61, 70, 70, 86, 86, 104, 104, 112, 112, 113, 113, 137, 137, 153, 153, 165, 165, 173, 173, 174, 174, 187, 187, 203, 203, 216, 216, 219, 219, 249, 249, 250, 250, 261, 261, 268, 268, 272, 272, 280, 280, 290, 290, 309, 309, 329, 329, 337, 337, 338, 338, 346, 346, 367, 367, 383, 383, 394, 394, 407, 407, 420, 420, 434, 434, 457, 457, 458, 458, 470, 470, 474, 474, 503, 503, 537, 537, 548, 548, 553, 553, 570, 570, 578, 578, 619, 619, 634, 634, 653, 653, 665, 665, 675, 675, 684, 684, 740, 740, 803, 803, 835, 835, 913, 913, 933, 933, 942, 942, 956, 956, 1005, 1005, 1011, 1011, 1056, 1056, 1058, 1058, 1074, 1074, 1087, 1087, 1097, 1097, 1102, 1102, 1153, 1153, 1174, 1174, 1591, 1591, 1596, 1596, 1643, 1643, 1652, 1652, 3235, 3235, 3257, 3257, 3281, 3281, 3295, 3295, 3332, 3332, 3354, 3354, 3423, 3423, 3435, 3435], "q = (1/2, 0, 0)": [61, 61, 72, 72, 95, 95, 104, 104, 107, 107, 121, 121, 139, 139, 148, 148, 149, 149, 164, 164, 175, 175, 187, 187, 196, 196, 210, 210, 230, 230, 243, 243, 254, 254, 263, 263, 276, 276, 279, 279, 287, 287, 290, 290, 308, 308, 328, 328, 333, 333, 338, 338, 344, 344, 364, 364, 379, 379, 391, 391, 400, 400, 418, 418, 444, 444, 455, 455, 458, 458, 462, 462, 481, 481, 503, 503, 528, 528, 548, 548, 555, 555, 565, 565, 580, 580, 625, 625, 639, 639, 650, 650, 662, 662, 678, 678, 681, 681, 745, 745, 791, 791, 872, 872, 878, 878, 942, 942, 946, 946, 956, 956, 1005, 1005, 1011, 1011, 1048, 1048, 1058, 1058, 1073, 1073, 1090, 1090, 1095, 1095, 1106, 1106, 1152, 1152, 1171, 1171, 1587, 1587, 1602, 1602, 1640, 1640, 1654, 1654, 3245, 3245, 3264, 3264, 3282, 3282, 3310, 3310, 3330, 3330, 3333, 3333, 3402, 3402, 3448, 3448], "q = (0, 0, 1/2)": [64, 71, 77, 96, 98, 99, 103, 104, 115, 120, 134, 134, 140, 142, 148, 159, 163, 170, 172, 174, 176, 178, 180, 191, 192, 201, 203, 207, 209, 231, 233, 235, 236, 242, 249, 253, 263, 269, 270, 276, 280, 283, 300, 302, 302, 312, 314, 318, 331, 338, 340, 341, 341, 355, 362, 362, 381, 381, 384, 394, 414, 415, 415, 423, 428, 441, 443, 448, 453, 465, 469, 474, 476, 486, 514, 520, 532, 539, 542, 544, 551, 555, 558, 575, 584, 601, 607, 615, 630, 643, 645, 649, 651, 663, 675, 678, 679, 691, 694, 730, 768, 806, 844, 869, 877, 905, 917, 944, 945, 952, 954, 977, 1011, 1014, 1014, 1018, 1045, 1051, 1053, 1058, 1061, 1067, 1067, 1072, 1096, 1112, 1116, 1123, 1145, 1150, 1157, 1160, 1582, 1592, 1599, 1599, 1639, 1640, 1644, 1670, 3236, 3236, 3249, 3256, 3280, 3287, 3288, 3301, 3328, 3330, 3330, 3333, 3410, 3437, 3438, 3445], "q = (1/2, 1/2, 0)": [75, 75, 79, 79, 85, 85, 92, 92, 108, 108, 123, 123, 129, 129, 148, 148, 167, 167, 168, 168, 183, 183, 185, 185, 192, 192, 213, 213, 231, 231, 244, 244, 249, 249, 262, 262, 267, 267, 275, 275, 282, 282, 293, 293, 320, 320, 322, 322, 337, 337, 340, 340, 344, 344, 365, 365, 382, 382, 388, 388, 397, 397, 413, 413, 447, 447, 450, 450, 458, 458, 463, 463, 481, 481, 515, 515, 521, 521, 547, 547, 567, 567, 570, 570, 577, 577, 605, 605, 643, 643, 646, 646, 665, 665, 674, 674, 718, 718, 722, 722, 813, 813, 817, 817, 919, 919, 926, 926, 951, 951, 956, 956, 1006, 1006, 1010, 1010, 1049, 1049, 1058, 1058, 1076, 1076, 1088, 1088, 1094, 1094, 1102, 1102, 1158, 1158, 1171, 1171, 1591, 1591, 1596, 1596, 1646, 1646, 1650, 1650, 3248, 3248, 3255, 3255, 3284, 3284, 3291, 3291, 3340, 3340, 3341, 3341, 3425, 3425, 3432, 3432], "q = (1/2, 0, 1/2)": [82, 82, 89, 89, 97, 97, 119, 119, 120, 120, 132, 132, 142, 142, 148, 148, 158, 158, 170, 170, 176, 176, 184, 184, 196, 196, 208, 208, 221, 221, 227, 227, 230, 230, 258, 258, 271, 271, 277, 277, 286, 286, 300, 300, 302, 302, 318, 318, 326, 326, 336, 336, 352, 352, 364, 364, 377, 377, 400, 400, 412, 412, 426, 426, 435, 435, 450, 450, 458, 458, 463, 463, 486, 486, 516, 516, 528, 528, 549, 549, 554, 554, 570, 570, 581, 581, 608, 608, 631, 631, 657, 657, 661, 661, 669, 669, 686, 686, 718, 718, 785, 785, 865, 865, 875, 875, 940, 940, 949, 949, 962, 962, 1014, 1014, 1016, 1016, 1051, 1051, 1057, 1057, 1067, 1067, 1068, 1068, 1110, 1110, 1119, 1119, 1142, 1142, 1156, 1156, 1586, 1586, 1600, 1600, 1638, 1638, 1658, 1658, 3243, 3243, 3251, 3251, 3282, 3282, 3294, 3294, 3330, 3330, 3331, 3331, 3420, 3420, 3441, 3441], "q = (0, 1/2, 1/2)": [82, 82, 93, 93, 96, 96, 108, 108, 121, 121, 135, 135, 142, 142, 153, 153, 167, 167, 176, 176, 179, 179, 188, 188, 196, 196, 205, 205, 210, 210, 225, 225, 231, 231, 250, 250, 263, 263, 282, 282, 285, 285, 296, 296, 309, 309, 315, 315, 332, 332, 347, 347, 354, 354, 355, 355, 375, 375, 403, 403, 414, 414, 424, 424, 433, 433, 444, 444, 455, 455, 469, 469, 487, 487, 516, 516, 527, 527, 547, 547, 558, 558, 565, 565, 585, 585, 601, 601, 638, 638, 647, 647, 659, 659, 678, 678, 684, 684, 718, 718, 798, 798, 830, 830, 912, 912, 934, 934, 938, 938, 964, 964, 1012, 1012, 1016, 1016, 1051, 1051, 1057, 1057, 1064, 1064, 1073, 1073, 1108, 1108, 1116, 1116, 1149, 1149, 1153, 1153, 1589, 1589, 1596, 1596, 1640, 1640, 1657, 1657, 3236, 3236, 3253, 3253, 3283, 3283, 3293, 3293, 3330, 3330, 3337, 3337, 3428, 3428, 3434, 3434], "q = (1/2, 1/2, 1/2)": [84, 84, 88, 88, 106, 106, 112, 112, 123, 123, 133, 133, 135, 135, 151, 151, 163, 163, 165, 165, 184, 184, 186, 186, 191, 191, 207, 207, 224, 224, 225, 225, 244, 244, 254, 254, 259, 259, 277, 277, 285, 285, 296, 296, 301, 301, 321, 321, 331, 331, 346, 346, 346, 346, 362, 362, 381, 381, 387, 387, 416, 416, 426, 426, 438, 438, 441, 441, 455, 455, 470, 470, 482, 482, 518, 518, 540, 540, 542, 542, 556, 556, 576, 576, 578, 578, 593, 593, 634, 634, 648, 648, 663, 663, 672, 672, 703, 703, 708, 708, 810, 810, 814, 814, 917, 917, 928, 928, 948, 948, 958, 958, 1015, 1015, 1015, 1015, 1051, 1051, 1059, 1059, 1068, 1068, 1071, 1071, 1111, 1111, 1115, 1115, 1145, 1145, 1152, 1152, 1590, 1590, 1594, 1594, 1646, 1646, 1652, 1652, 3244, 3244, 3248, 3248, 3284, 3284, 3290, 3290, 3334, 3334, 3334, 3334, 3428, 3428, 3431, 3431]}, "dispersion_cm-1": {"(ζ, 0, 0)": {"ζ = 0": [0, 0, 0, 80, 87, 88, 99, 99, 109, 119, 119, 124, 126, 134, 143, 148, 169, "…", 3337, 3399, 3405, 3444, 3452], "ζ = 1/4*": [34, 41, 58, 82, 83, 91, 99, 99, 106, 117, 121, 125, 127, 141, 141, "…", 3336, 3400, 3404, 3445, 3451], "ζ = 1/2": [61, 61, 72, 72, 95, 95, 104, 104, 107, 107, 121, 121, 139, 139, 148, 148, 149, 149, 164, 164, 175, 175, 187, 187, 196, 196, 210, 210, 230, 230, "…", 3310, 3310, 3330, 3330, 3333, 3333, 3402, 3402, 3448, 3448]}, "(0, ζ, 0)": {"ζ = 0": [0, 0, 0, 80, 87, 88, 99, 100, 114, 118, 119, 124, 126, 134, 143, 148, 169, "…", 3379, 3399, 3410, 3440, 3452], "ζ = 1/4*": [33, 39, 56, 75, 80, 88, 99, 111, 112, 116, 117, 119, 127, 136, 150, "…", 3369, 3408, 3419, 3435, 3447], "ζ = 1/2": [61, 61, 70, 70, 86, 86, 104, 104, 112, 112, 113, 113, 137, 137, 153, 153, 165, 165, 173, 173, 174, 174, 187, 187, 203, 203, 216, 216, 219, 219, "…", 3295, 3295, 3332, 3332, 3354, 3354, 3423, 3423, 3435, 3435]}, "(0, 0, ζ)": {"ζ = 0": [0, 0, 0, 80, 87, 88, 99, 104, 109, 118, 119, 124, 126, 134, 143, 148, 169, "…", 3337, 3405, 3438, 3440, 3452], "ζ = 1/4*": [47, 52, 83, 89, 94, 97, 104, 104, 112, 117, 118, 126, 132, 137, 144, "…", 3335, 3408, 3438, 3438, 3449], "ζ = 1/2": [64, 71, 77, 96, 98, 99, 103, 104, 115, 120, 134, 134, 140, 142, 148, "…", 3333, 3410, 3437, 3438, 3445]}}, "density_of_states": {"bin_width_cm-1": 200, "percent_of_modes": [16, 22, 17, 10, 7, 13, 0, 2, 3, 0, 0, 0, 0, 0, 0, 0, 8, 3]}, "mean_frequency_cm-1": 861, "mean_frequency_by_element_cm-1": {"K": 124, "Al": 435, "H": 1705, "P": 660, "O": 507, "F": 353}, "debye_temperature_of_the_mean_frequency_K": 1652, "widest_gap_cm-1": 1563, "branch_groups": [{"branches": 74, "range_cm-1": [0, 488], "kinetic_energy_percent": {"O": 65, "Al": 11}}, {"branches": 38, "range_cm-1": [502, 977], "kinetic_energy_percent": {"H": 47, "O": 31, "Al": 11}}, {"branches": 4, "range_cm-1": [1004, 1018], "kinetic_energy_percent": {"O": 81, "P": 10}}, {"branches": 12, "range_cm-1": [1044, 1123], "kinetic_energy_percent": {"O": 44, "H": 33, "P": 23}}, {"branches": 4, "range_cm-1": [1140, 1180], "kinetic_energy_percent": {"O": 62, "P": 33}}, {"branches": 4, "range_cm-1": [1582, 1602], "kinetic_energy_percent": {"H": 93}}, {"branches": 4, "range_cm-1": [1638, 1671], "kinetic_energy_percent": {"H": 93}}, {"branches": 4, "range_cm-1": [3234, 3266], "kinetic_energy_percent": {"H": 93}}, {"branches": 4, "range_cm-1": [3278, 3311], "kinetic_energy_percent": {"H": 94}}, {"branches": 4, "range_cm-1": [3328, 3379], "kinetic_energy_percent": {"H": 94}}, {"branches": 4, "range_cm-1": [3399, 3452], "kinetic_energy_percent": {"H": 94}}], "zero_point_energy_meV_per_atom": 160.2, "vibrational_free_energy_meV_per_atom": {"50 K": 160, "100 K": 159, "200 K": 154, "298 K": 144, "600 K": 87, "1000 K": -33}, "vibrational_entropy_J_per_K_mol_atoms": {"50 K": 0.7, "100 K": 2.7, "200 K": 7.7, "298 K": 12.3, "600 K": 23.5, "1000 K": 33.7}, "isochoric_heat_capacity_J_per_K_mol_atoms": {"50 K": 1.6, "100 K": 4.7, "200 K": 9.8, "298 K": 13.2, "600 K": 18.5, "1000 K": 21.2}, "isochoric_specific_heat_at_298_K_J_per_g_K": 0.92, "mean_on_site_force_constant_N_per_m": {"K": 42, "Al": 358, "H": 251, "P": 1065, "O": 443, "F": 166}, "rms_displacement_along_one_axis_at_298_K_Å": {"K": 0.132, "Al": 0.074, "H": 0.162, "P": 0.07, "O": 0.098, "F": 0.092}, "rms_displacement_along_one_axis_at_0_K_Å": {"K": 0.063, "Al": 0.045, "H": 0.133, "P": 0.04, "O": 0.06, "F": 0.057}, "rms_displacement_by_axis_at_298_K_Å": {"K": {"a": 0.101, "b": 0.139, "c": 0.15}, "Al": {"a": 0.07, "b": 0.073, "c": 0.079}, "H": {"a": 0.163, "b": 0.171, "c": 0.153}, "P": {"a": 0.07, "b": 0.072, "c": 0.069}, "O": {"a": 0.095, "b": 0.103, "c": 0.096}, "F": {"a": 0.09, "b": 0.096, "c": 0.091}}}, "structure": {"cell": {"a": 9.249, "b": 9.712, "c": 5.474}, "sites": [["K", "2a", 0, 0, 0.0011], ["Al", "4c", 0.1431, 0.3906, 0.0464], ["H", "4c", 0.0178, 0.729, 0.3637], ["H", "4c", 0.1468, 0.227, 0.4006], ["H", "4c", 0.2156, 0.8845, 0.4404], ["H", "4c", 0.2252, 0.5392, 0.4109], ["P", "4c", 0.1452, 0.6764, 0.7939], ["O", "4c", 0.0204, 0.324, 0.8133], ["O", "4c", 0.0725, 0.248, 0.2761], ["O", "4c", 0.1846, 0.7091, 0.5266], ["O", "4c", 0.2105, 0.536, 0.8614], ["O", "4c", 0.2021, 0.7864, 0.9693], ["O", "4c", 0.2369, 0.9585, 0.3227], ["F", "2b", 0, 0.5, 0.1803]], "relaxed_in": "r²SCAN+rVV10", "starting_structure": "a measured one from the Crystallography Open Database"}, "ground_state": {"method": "r²SCAN+rVV10", "program": "dft", "energy_above_hull_meV_per_atom": 0, "magnetic_order": "none"}, "notes_on_the_results": {"notes": ["The optical frequencies at Γ are without the shift of the longitudinal modes, which takes none above the highest.", "The zone's boundary is listed only where a wave doubles the cell. The softest mode there has 46% of its kinetic energy on O, 23% on K, 13% on P and 11% on Al, and moves the atoms mostly along c. K moves furthest.", "The displacements are rough, since they rest on long waves that slide layers, chains or molecules past one another."]}, "run_times": {"this_property": ["r²SCAN+rVV10 single point, 355 runs: from 8 s (52 atoms, 32 k-points) to 72 s (104 atoms, 16 k-points) on 16 vCPUs, summing to 3.2 h.", "r²SCAN DFPT permittivity and Born charges with their ground state (52 atoms, 24 k-points, further k-points of its own for the field's response): 19 s on 16 vCPUs (AMD EPYC).", "phonopy, phonon spectrum and thermal properties from given force constants (52 atoms): 11 s on 4 vCPUs (AMD EPYC).", "phonopy, phonon density of states from given force constants (52 atoms): 4 s on 4 vCPUs (AMD EPYC).", "phonopy, phonon dispersion from given force constants (52 atoms): 2 s on 4 vCPUs (AMD EPYC).", "Together these used 52 vCPU-hours."]}}